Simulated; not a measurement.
{"material": "amorphous Sr₀.₈Nb₀.₂O₁.₃ on 4H-SiC", "family": "amorphous insulators on GaN and silicon carbide", "design": {"channel": "4H-SiC", "host": "Sr", "guest": "Nb", "share": 0.2, "nitrogen": 0}, "what": "one periodic stack of amorphous Sr₀.₈Nb₀.₂O₁.₃ and 4H-SiC(0001), with two interfaces", "formula": "Nb8Sr32C120H24O64Si120", "method": "Quenched from the melt with the learned potential PET-MAD, and partly relaxed in r²SCAN with the channel's inner planes held. The barriers use this stack's line-up, HSE06 edges for the channel, and dielectric-dependent PBE0 edges for the vibrating glass. The channel is two mirrored halves, whose backs are capped with hydrogen and face each other across a gap.", "check_against_measurements": {"summary": "Barriers for holes were compared with 18 photoemission values from three groups, mostly of simple oxides on GaN. A change of insulator within one group's values was 0.63 eV off, against 1.03 eV for predicting no change, but among the metal oxides alone it was hardly better than predicting no change. Barriers for electrons failed the same check (1.6 eV off, no better than no change), and oxynitrides, the interface's own dipole and the other properties are unchecked.", "properties": {"barrier for holes": {"bar": "missed, with an error in a change of 0.63 eV, where 0.5 was allowed and predicting no change gives 1.03", "least_change_taken_as_resolved": "0.65 eV"}}, "failed": {"barrier for electrons": "an error in a change of 1.63 eV, against a bar of 0.50 and 1.60 for predicting no change"}}, "known_limit": "Against 12 measured cases on GaN and SiC, ten of this method's conduction edges were within about 0.8 eV, as often high as low. MgO's was about 3 eV too low, and that of an oxide of Al and Ti 1.5 eV too high. So a change in the barrier for electrons between insulators was no better than predicting none.", "caveats": ["By our own rule, a cell is partly crystallised if its cations' strongest Bragg peak is over half a perfect crystal's. Glassy ones have 0.15 to 0.4 of it, and some lie between.", "The hybrid's gaps of these glasses can miss those of real films by about 2 eV either way. Silica's is 9.9 eV against a measured 8.9 (Afanas'ev and Stesmans, 2000), and MgO's barriers on GaN are 2.3 eV for holes and 0.1 for electrons, against a measured 1.2 and 2.8 (Supardan and colleagues, 2019)."], "quench_ps": 13.8, "partly_crystallised": false, "strongest_bragg_peak_of_the_cations": 0.337, "barriers_ev": {"electrons": -0.347, "holes": 2.24}, "r2scan_gap_at_one_k_point_ev": 1.022, "largest_force_left_ev_angstrom": 0.199, "structure_from_learned_potential": {"lattice_angstrom": [[9.228, 5.328, 0.0], [-9.228, 5.328, 0.0], [0.0, 0.0, 49.024]], "sites_fractional": [["Si", 0.9917, 0.495, 0.5597], ["Si", 0.1633, 0.8345, 0.5627], ["Si", 0.0024, 0.0133, 0.5598], ["Si", 0.1661, 0.3362, 0.5593], ["Si", 0.33, 0.6664, 0.5596], ["Si", 0.3314, 0.1713, 0.5617], ["Si", 0.5037, 0.5067, 0.561], ["Si", 0.673, 0.8392, 0.5596], ["Si", 0.5011, 0.9963, 0.5624], ["Si", 0.6652, 0.3406, 0.5619], ["Si", 0.8305, 0.6672, 0.5587], ["Si", 0.8305, 0.1681, 0.5472], ["C", 0.1611, 0.6661, 0.5474], ["C", 0.334, 0.0011, 0.549], ["C", 0.1687, 0.1717, 0.546], ["C", 0.3344, 0.5016, 0.5468], ["C", 0.5013, 0.8342, 0.547], ["C", 0.4999, 0.3369, 0.5476], ["C", 0.6669, 0.6701, 0.5461], ["C", 0.8343, 0.0028, 0.5443], ["C", 0.6631, 0.1699, 0.5478], ["C", 0.8298, 0.5, 0.5462], ["C", 0.9991, 0.8392, 0.548], ["C", 0.9996, 0.3346, 0.5447], ["Si", 0.1655, 0.6673, 0.5086], ["Si", 0.3328, 0.9993, 0.5093], ["Si", 0.1679, 0.1675, 0.508], ["Si", 0.3343, 0.5001, 0.5083], ["Si", 0.4994, 0.833, 0.5084], ["Si", 0.4999, 0.3345, 0.5087], ["Si", 0.6658, 0.6666, 0.5079], ["Si", 0.8337, 0.9988, 0.5062], ["Si", 0.6639, 0.1673, 0.5073], ["Si", 0.8323, 0.5003, 0.5079], ["Si", 0.0006, 0.8346, 0.5087], ["Si", 0.0018, 0.3349, 0.5063], ["C", 0.1667, 0.5, 0.4949], ["C", 0.3333, 0.8333, 0.4949], ["C", 0.1667, 1.0, 0.4949], ["C", 0.3333, 0.3333, 0.4949], ["C", 0.5, 0.6667, 0.4949], ["C", 0.5, 0.1667, 0.4949], ["C", 0.6667, 0.5, 0.4949], ["C", 0.8333, 0.8333, 0.4949], ["C", 0.6667, 1.0, 0.4949], ["C", 0.8333, 0.3333, 0.4949], ["C", 0.0, 0.6667, 0.4949], ["C", 0.0, 0.1667, 0.4949], ["Si", 0.1667, 0.5, 0.4563], ["Si", 0.3333, 0.8333, 0.4563], ["Si", 0.1667, 1.0, 0.4563], ["Si", 0.3333, 0.3333, 0.4563], ["Si", 0.5, 0.6667, 0.4563], ["Si", 0.5, 0.1667, 0.4563], ["Si", 0.6667, 0.5, 0.4563], ["Si", 0.8333, 0.8333, 0.4563], ["Si", 0.6667, 1.0, 0.4563], ["Si", 0.8333, 0.3333, 0.4563], ["Si", 0.0, 0.6667, 0.4563], ["Si", 0.0, 0.1667, 0.4563], ["C", 0.1667, 0.6667, 0.4434], ["C", 0.3333, 0.0, 0.4434], ["C", 0.1667, 0.1667, 0.4434], ["C", 0.3333, 0.5, 0.4434], ["C", 0.5, 0.8333, 0.4434], ["C", 0.5, 0.3333, 0.4434], ["C", 0.6667, 0.6667, 0.4434], ["C", 0.8333, 0.0, 0.4434], ["C", 0.6667, 0.1667, 0.4434], ["C", 0.8333, 0.5, 0.4434], ["C", 0.0, 0.8333, 0.4434], ["C", 0.0, 0.3333, 0.4434], ["Si", 0.1667, 0.6667, 0.4049], ["Si", 0.3333, 0.0, 0.4049], ["Si", 0.1667, 0.1667, 0.4049], ["Si", 0.3333, 0.5, 0.4049], ["Si", 0.5, 0.8333, 0.4049], ["Si", 0.5, 0.3333, 0.4049], ["Si", 0.6667, 0.6667, 0.4049], ["Si", 0.8333, 0.0, 0.4049], ["Si", 0.6667, 0.1667, 0.4049], ["Si", 0.8333, 0.5, 0.4049], ["Si", 0.0, 0.8333, 0.4049], ["Si", 0.0, 0.3333, 0.4049], ["C", 1.0, 0.5, 0.3922], ["C", 0.1667, 0.8333, 0.3922], ["C", 0.0, 0.0, 0.3922], ["C", 0.1667, 0.3333, 0.3922], ["C", 0.3333, 0.6667, 0.3922], ["C", 0.3333, 0.1667, 0.3922], ["C", 0.5, 0.5, 0.3922], ["C", 0.6667, 0.8333, 0.3922], ["C", 0.5, 1.0, 0.3922], ["C", 0.6667, 0.3333, 0.3922], ["C", 0.8333, 0.6667, 0.3922], ["C", 0.8333, 0.1667, 0.3922], ["Si", 1.0, 0.5, 0.3536], ["Si", 0.1667, 0.8333, 0.3536], ["Si", 0.0, 0.0, 0.3536], ["Si", 0.1667, 0.3333, 0.3536], ["Si", 0.3333, 0.6667, 0.3536], ["Si", 0.3333, 0.1667, 0.3536], ["Si", 0.5, 0.5, 0.3536], ["Si", 0.6667, 0.8333, 0.3536], ["Si", 0.5, 1.0, 0.3536], ["Si", 0.6667, 0.3333, 0.3536], ["Si", 0.8333, 0.6667, 0.3536], ["Si", 0.8333, 0.1667, 0.3536], ["C", 0.1667, 0.6667, 0.3407], ["C", 0.3333, 0.0, 0.3407], ["C", 0.1667, 0.1667, 0.3407], ["C", 0.3333, 0.5, 0.3407], ["C", 0.5, 0.8333, 0.3407], ["C", 0.5, 0.3333, 0.3407], ["C", 0.6667, 0.6667, 0.3407], ["C", 0.8333, 0.0, 0.3407], ["C", 0.6667, 0.1667, 0.3407], ["C", 0.8333, 0.5, 0.3407], ["C", 0.0, 0.8333, 0.3407], ["C", 0.0, 0.3333, 0.3407], ["H", 0.1667, 0.6667, 0.3189], ["H", 0.3333, 0.0, 0.3189], ["H", 0.1667, 0.1667, 0.3189], ["H", 0.3333, 0.5, 0.3189], ["H", 0.5, 0.8333, 0.3189], ["H", 0.5, 0.3333, 0.3189], ["H", 0.6667, 0.6667, 0.3189], ["H", 0.8333, 0.0, 0.3189], ["H", 0.6667, 0.1667, 0.3189], ["H", 0.8333, 0.5, 0.3189], ["H", 0.0, 0.8333, 0.3189], ["H", 0.0, 0.3333, 0.3189], ["Si", 0.9911, 0.4901, 0.9986], ["Si", 0.1615, 0.8421, 0.9977], ["Si", 0.9949, 0.0006, 0.0006], ["Si", 0.1716, 0.3401, 0.9998], ["Si", 0.3308, 0.6688, 0.9992], ["Si", 0.3307, 0.1672, 0.0103], ["Si", 0.4984, 0.5057, 0.0001], ["Si", 0.6669, 0.8295, 0.9996], ["Si", 0.4985, 0.0057, 0.9987], ["Si", 0.6668, 0.3344, 0.9995], ["Si", 0.8372, 0.6708, 0.9989], ["Si", 0.8272, 0.1645, 0.999], ["C", 0.1611, 0.6691, 0.0103], ["C", 0.3306, 0.9994, 0.0135], ["C", 0.1641, 0.1691, 0.0133], ["C", 0.3334, 0.5046, 0.0136], ["C", 0.4989, 0.8364, 0.0116], ["C", 0.4993, 0.3362, 0.0126], ["C", 0.6674, 0.6647, 0.0132], ["C", 0.8301, 0.0003, 0.013], ["C", 0.6643, 0.169, 0.0129], ["C", 0.8309, 0.5002, 0.0124], ["C", 0.9991, 0.8375, 0.0132], ["C", 0.9996, 0.3299, 0.0125], ["Si", 0.165, 0.667, 0.05], ["Si", 0.3327, 0.9981, 0.0522], ["Si", 0.1649, 0.167, 0.0524], ["Si", 0.3334, 0.5018, 0.0515], ["Si", 0.5002, 0.834, 0.0505], ["Si", 0.5016, 0.3352, 0.0521], ["Si", 0.6671, 0.6667, 0.0512], ["Si", 0.8322, 0.9997, 0.0511], ["Si", 0.667, 0.1671, 0.0511], ["Si", 0.8333, 0.5, 0.0509], ["Si", 0.9993, 0.8332, 0.0512], ["Si", 0.9999, 0.333, 0.0509], ["C", 0.1667, 0.5, 0.0641], ["C", 0.3333, 0.8333, 0.0641], ["C", 0.1667, 1.0, 0.0641], ["C", 0.3333, 0.3333, 0.0641], ["C", 0.5, 0.6667, 0.0641], ["C", 0.5, 0.1667, 0.0641], ["C", 0.6667, 0.5, 0.0641], ["C", 0.8333, 0.8333, 0.0641], ["C", 0.6667, 1.0, 0.0641], ["C", 0.8333, 0.3333, 0.0641], ["C", 0.0, 0.6667, 0.0641], ["C", 0.0, 0.1667, 0.0641], ["Si", 0.1667, 0.5, 0.1027], ["Si", 0.3333, 0.8333, 0.1027], ["Si", 0.1667, 1.0, 0.1027], ["Si", 0.3333, 0.3333, 0.1027], ["Si", 0.5, 0.6667, 0.1027], ["Si", 0.5, 0.1667, 0.1027], ["Si", 0.6667, 0.5, 0.1027], ["Si", 0.8333, 0.8333, 0.1027], ["Si", 0.6667, 1.0, 0.1027], ["Si", 0.8333, 0.3333, 0.1027], ["Si", 0.0, 0.6667, 0.1027], ["Si", 0.0, 0.1667, 0.1027], ["C", 0.1667, 0.6667, 0.1156], ["C", 0.3333, 0.0, 0.1156], ["C", 0.1667, 0.1667, 0.1156], ["C", 0.3333, 0.5, 0.1156], ["C", 0.5, 0.8333, 0.1156], ["C", 0.5, 0.3333, 0.1156], ["C", 0.6667, 0.6667, 0.1156], ["C", 0.8333, 0.0, 0.1156], ["C", 0.6667, 0.1667, 0.1156], ["C", 0.8333, 0.5, 0.1156], ["C", 0.0, 0.8333, 0.1156], ["C", 0.0, 0.3333, 0.1156], ["Si", 0.1667, 0.6667, 0.1541], ["Si", 0.3333, 0.0, 0.1541], ["Si", 0.1667, 0.1667, 0.1541], ["Si", 0.3333, 0.5, 0.1541], ["Si", 0.5, 0.8333, 0.1541], ["Si", 0.5, 0.3333, 0.1541], ["Si", 0.6667, 0.6667, 0.1541], ["Si", 0.8333, 0.0, 0.1541], ["Si", 0.6667, 0.1667, 0.1541], ["Si", 0.8333, 0.5, 0.1541], ["Si", 0.0, 0.8333, 0.1541], ["Si", 0.0, 0.3333, 0.1541], ["C", 1.0, 0.5, 0.1668], ["C", 0.1667, 0.8333, 0.1668], ["C", 0.0, 0.0, 0.1668], ["C", 0.1667, 0.3333, 0.1668], ["C", 0.3333, 0.6667, 0.1668], ["C", 0.3333, 0.1667, 0.1668], ["C", 0.5, 0.5, 0.1668], ["C", 0.6667, 0.8333, 0.1668], ["C", 0.5, 1.0, 0.1668], ["C", 0.6667, 0.3333, 0.1668], ["C", 0.8333, 0.6667, 0.1668], ["C", 0.8333, 0.1667, 0.1668], ["Si", 1.0, 0.5, 0.2054], ["Si", 0.1667, 0.8333, 0.2054], ["Si", 0.0, 0.0, 0.2054], ["Si", 0.1667, 0.3333, 0.2054], ["Si", 0.3333, 0.6667, 0.2054], ["Si", 0.3333, 0.1667, 0.2054], ["Si", 0.5, 0.5, 0.2054], ["Si", 0.6667, 0.8333, 0.2054], ["Si", 0.5, 1.0, 0.2054], ["Si", 0.6667, 0.3333, 0.2054], ["Si", 0.8333, 0.6667, 0.2054], ["Si", 0.8333, 0.1667, 0.2054], ["C", 0.1667, 0.6667, 0.2183], ["C", 0.3333, 0.0, 0.2183], ["C", 0.1667, 0.1667, 0.2183], ["C", 0.3333, 0.5, 0.2183], ["C", 0.5, 0.8333, 0.2183], ["C", 0.5, 0.3333, 0.2183], ["C", 0.6667, 0.6667, 0.2183], ["C", 0.8333, 0.0, 0.2183], ["C", 0.6667, 0.1667, 0.2183], ["C", 0.8333, 0.5, 0.2183], ["C", 0.0, 0.8333, 0.2183], ["C", 0.0, 0.3333, 0.2183], ["H", 0.1667, 0.6667, 0.2401], ["H", 0.3333, 0.0, 0.2401], ["H", 0.1667, 0.1667, 0.2401], ["H", 0.3333, 0.5, 0.2401], ["H", 0.5, 0.8333, 0.2401], ["H", 0.5, 0.3333, 0.2401], ["H", 0.6667, 0.6667, 0.2401], ["H", 0.8333, 0.0, 0.2401], ["H", 0.6667, 0.1667, 0.2401], ["H", 0.8333, 0.5, 0.2401], ["H", 0.0, 0.8333, 0.2401], ["H", 0.0, 0.3333, 0.2401], ["Sr", 0.1335, 0.6209, 0.6215], ["O", 0.324, 0.6614, 0.5922], ["Sr", 0.2613, 0.35, 0.7478], ["O", 0.1401, 0.6856, 0.7136], ["O", 0.8049, 0.9534, 0.7617], ["Nb", 0.5827, 0.6914, 0.84], ["Sr", 0.6616, 0.1157, 0.6907], ["O", 0.3246, 0.6544, 0.966], ["O", 0.8189, 0.6505, 0.5919], ["O", 0.6507, 0.1515, 0.8507], ["Sr", 0.6634, 0.7361, 0.6899], ["Sr", 0.4577, 0.9565, 0.8178], ["O", 0.0945, 0.3465, 0.7104], ["O", 0.8065, 0.155, 0.9663], ["Nb", 0.3426, 0.5187, 0.9378], ["Nb", 0.6933, 0.5228, 0.6232], ["O", 0.8627, 0.5566, 0.6411], ["O", 0.5313, 0.8278, 0.8554], ["O", 0.4628, 0.5075, 0.7162], ["O", 0.1567, 0.1957, 0.6637], ["O", 0.846, 0.4468, 0.8258], ["Sr", 0.6576, 0.4845, 0.8032], ["Sr", 0.6094, 0.9367, 0.9385], ["Sr", 0.8565, 0.1954, 0.7492], ["O", 0.8778, 0.0435, 0.6998], ["O", 0.5237, 0.9995, 0.5952], ["Nb", 0.3291, 0.1142, 0.7771], ["O", 0.0059, 0.0185, 0.9677], ["Sr", 0.3915, 0.2778, 0.6871], ["O", 0.8671, 0.63, 0.7743], ["Sr", 0.0645, 0.7617, 0.8093], ["O", 0.3083, 0.5832, 0.6508], ["Sr", 0.9232, 0.0293, 0.804], ["Nb", 0.0032, 0.9201, 0.9326], ["O", 0.1783, 0.4886, 0.9183], ["O", 0.7171, 0.1328, 0.7956], ["O", 0.6506, 0.3311, 0.966], ["O", 0.0658, 0.3505, 0.7767], ["O", 0.7088, 0.864, 0.5915], ["Sr", 0.9541, 0.8549, 0.6189], ["Sr", 0.4253, 0.3443, 0.872], ["O", 0.9659, 0.4553, 0.9665], ["O", 0.5182, 0.8613, 0.7126], ["Sr", 0.6661, 0.4786, 0.738], ["O", 0.325, 0.1825, 0.5944], ["O", 0.3784, 0.5302, 0.8518], ["Sr", 0.0056, 0.2245, 0.9349], ["Sr", 0.324, 0.9344, 0.717], ["O", 0.5376, 0.3797, 0.6449], ["Sr", 0.772, 0.0189, 0.8734], ["O", 0.3749, 0.125, 0.8151], ["O", 0.7727, 0.3343, 0.721], ["O", 0.121, 0.9951, 0.7863], ["Sr", 0.5491, 0.8254, 0.7597], ["Sr", 0.4628, 0.1346, 0.6244], ["Sr", 0.0474, 0.5636, 0.7557], ["Sr", 0.9615, 0.878, 0.7417], ["O", 0.6607, 0.3461, 0.5956], ["Sr", 0.3065, 0.6082, 0.6968], ["O", 0.6728, 0.8129, 0.9674], ["O", 0.861, 0.6864, 0.9662], ["O", 0.4166, 0.0072, 0.7672], ["O", 0.4775, 0.6855, 0.9189], ["O", 0.8474, 0.9322, 0.9181], ["O", 0.9395, 0.2161, 0.8395], ["Sr", 0.9149, 0.5416, 0.6888], ["Sr", 0.3122, 0.3765, 0.6239], ["O", 0.1493, 0.8281, 0.596], ["O", 0.8202, 0.6793, 0.7105], ["O", 0.9662, 0.4552, 0.5916], ["O", 0.2509, 0.115, 0.7374], ["Sr", 0.901, 0.2088, 0.6074], ["O", 0.1272, 0.6749, 0.8523], ["O", 0.1972, 0.3459, 0.9669], ["O", 0.6406, 0.5499, 0.8525], ["O", 0.1639, 0.8744, 0.965], ["O", 0.4422, 0.092, 0.678], ["O", 0.5537, 0.2392, 0.9133], ["O", 0.8952, 0.2471, 0.6588], ["Sr", 0.0853, 0.649, 0.9391], ["O", 0.5202, 0.5218, 0.5946], ["O", 0.996, 0.043, 0.592], ["O", 0.6974, 0.6863, 0.6413], ["Nb", 0.726, 0.2992, 0.9305], ["O", 0.1436, 0.3388, 0.5917], ["Sr", 0.177, 0.4994, 0.8177], ["Sr", 0.374, 0.1855, 0.9466], ["Nb", 0.0124, 0.2106, 0.6822], ["O", 0.7863, 0.8451, 0.8416], ["O", 0.3931, 0.3968, 0.9185], ["Sr", 0.8932, 0.6014, 0.8703], ["O", 0.4506, 0.3243, 0.7733], ["O", 0.4889, 0.4996, 0.967], ["O", 0.8322, 0.4766, 0.9147], ["O", 0.2326, 0.7052, 0.7907], ["O", 0.4843, 0.0208, 0.9664], ["O", 0.7787, 0.1756, 0.9128], ["O", 0.1545, 0.0841, 0.9187], ["Nb", 0.7947, 0.2505, 0.8262], ["Sr", 0.5186, 0.7542, 0.6208], ["O", 0.5525, 0.6693, 0.803], ["Sr", 0.3071, 0.667, 0.8796], ["Sr", 0.683, 0.6302, 0.9334], ["O", 0.9843, 0.7674, 0.9115]]}, "structure_after_r2scan": {"lattice_angstrom": [[9.228, 5.328, 0.0], [-9.228, 5.328, 0.0], [0.0, 0.0, 49.024]], "sites_fractional": [["Si", 0.9926, 0.4935, 0.559], ["Si", 0.1658, 0.8331, 0.5625], ["Si", 0.003, 0.0118, 0.5598], ["Si", 0.167, 0.3356, 0.5589], ["Si", 0.334, 0.6677, 0.5593], ["Si", 0.3322, 0.1677, 0.5606], ["Si", 0.503, 0.503, 0.5607], ["Si", 0.6721, 0.8368, 0.5597], ["Si", 0.5051, 0.9971, 0.5609], ["Si", 0.666, 0.3376, 0.5604], ["Si", 0.8307, 0.664, 0.5591], ["Si", 0.8313, 0.1668, 0.5474], ["C", 0.1632, 0.6652, 0.5475], ["C", 0.3351, 0.9992, 0.5485], ["C", 0.1692, 0.1703, 0.5459], ["C", 0.3351, 0.5011, 0.5468], ["C", 0.5028, 0.8336, 0.5464], ["C", 0.4999, 0.3345, 0.5471], ["C", 0.6674, 0.6679, 0.5464], ["C", 0.8343, 0.0014, 0.5446], ["C", 0.665, 0.1697, 0.5464], ["C", 0.8311, 0.4994, 0.5458], ["C", 0.9996, 0.8371, 0.5485], ["C", 0.0002, 0.3331, 0.5444], ["Si", 0.1657, 0.6671, 0.5086], ["Si", 0.333, 0.9987, 0.5091], ["Si", 0.1679, 0.1673, 0.5079], ["Si", 0.3345, 0.4999, 0.5083], ["Si", 0.4998, 0.8327, 0.5082], ["Si", 0.5, 0.3342, 0.5085], ["Si", 0.6658, 0.6662, 0.5081], ["Si", 0.8336, 0.9987, 0.5063], ["Si", 0.6645, 0.1674, 0.5069], ["Si", 0.8325, 0.5003, 0.5078], ["Si", 0.0006, 0.8342, 0.5089], ["Si", 0.0016, 0.3344, 0.5062], ["C", 0.1667, 0.5, 0.4949], ["C", 0.3333, 0.8333, 0.4949], ["C", 0.1667, 1.0, 0.4949], ["C", 0.3333, 0.3333, 0.4949], ["C", 0.5, 0.6667, 0.4949], ["C", 0.5, 0.1667, 0.4949], ["C", 0.6667, 0.5, 0.4949], ["C", 0.8333, 0.8333, 0.4949], ["C", 0.6667, 1.0, 0.4949], ["C", 0.8333, 0.3333, 0.4949], ["C", 0.0, 0.6667, 0.4949], ["C", 0.0, 0.1667, 0.4949], ["Si", 0.1667, 0.5, 0.4563], ["Si", 0.3333, 0.8333, 0.4563], ["Si", 0.1667, 1.0, 0.4563], ["Si", 0.3333, 0.3333, 0.4563], ["Si", 0.5, 0.6667, 0.4563], ["Si", 0.5, 0.1667, 0.4563], ["Si", 0.6667, 0.5, 0.4563], ["Si", 0.8333, 0.8333, 0.4563], ["Si", 0.6667, 1.0, 0.4563], ["Si", 0.8333, 0.3333, 0.4563], ["Si", 0.0, 0.6667, 0.4563], ["Si", 0.0, 0.1667, 0.4563], ["C", 0.1667, 0.6667, 0.4434], ["C", 0.3333, 0.0, 0.4434], ["C", 0.1667, 0.1667, 0.4434], ["C", 0.3333, 0.5, 0.4434], ["C", 0.5, 0.8333, 0.4434], ["C", 0.5, 0.3333, 0.4434], ["C", 0.6667, 0.6667, 0.4434], ["C", 0.8333, 0.0, 0.4434], ["C", 0.6667, 0.1667, 0.4434], ["C", 0.8333, 0.5, 0.4434], ["C", 0.0, 0.8333, 0.4434], ["C", 0.0, 0.3333, 0.4434], ["Si", 0.1667, 0.6667, 0.4049], ["Si", 0.3333, 0.0, 0.4049], ["Si", 0.1667, 0.1667, 0.4049], ["Si", 0.3333, 0.5, 0.4049], ["Si", 0.5, 0.8333, 0.4049], ["Si", 0.5, 0.3333, 0.4049], ["Si", 0.6667, 0.6667, 0.4049], ["Si", 0.8333, 0.0, 0.4049], ["Si", 0.6667, 0.1667, 0.4049], ["Si", 0.8333, 0.5, 0.4049], ["Si", 0.0, 0.8333, 0.4049], ["Si", 0.0, 0.3333, 0.4049], ["C", 1.0, 0.5, 0.3922], ["C", 0.1667, 0.8333, 0.3922], ["C", 0.0, 0.0, 0.3922], ["C", 0.1667, 0.3333, 0.3922], ["C", 0.3333, 0.6667, 0.3922], ["C", 0.3333, 0.1667, 0.3922], ["C", 0.5, 0.5, 0.3922], ["C", 0.6667, 0.8333, 0.3922], ["C", 0.5, 1.0, 0.3922], ["C", 0.6667, 0.3333, 0.3922], ["C", 0.8333, 0.6667, 0.3922], ["C", 0.8333, 0.1667, 0.3922], ["Si", 1.0, 0.5, 0.3536], ["Si", 0.1667, 0.8333, 0.3536], ["Si", 0.0, 0.0, 0.3536], ["Si", 0.1667, 0.3333, 0.3536], ["Si", 0.3333, 0.6667, 0.3536], ["Si", 0.3333, 0.1667, 0.3536], ["Si", 0.5, 0.5, 0.3536], ["Si", 0.6667, 0.8333, 0.3536], ["Si", 0.5, 1.0, 0.3536], ["Si", 0.6667, 0.3333, 0.3536], ["Si", 0.8333, 0.6667, 0.3536], ["Si", 0.8333, 0.1667, 0.3536], ["C", 0.1667, 0.6667, 0.3407], ["C", 0.3333, 0.0, 0.3407], ["C", 0.1667, 0.1667, 0.3407], ["C", 0.3333, 0.5, 0.3407], ["C", 0.5, 0.8333, 0.3407], ["C", 0.5, 0.3333, 0.3407], ["C", 0.6667, 0.6667, 0.3407], ["C", 0.8333, 0.0, 0.3407], ["C", 0.6667, 0.1667, 0.3407], ["C", 0.8333, 0.5, 0.3407], ["C", 0.0, 0.8333, 0.3407], ["C", 0.0, 0.3333, 0.3407], ["H", 0.1667, 0.6667, 0.3189], ["H", 0.3333, 0.0, 0.3189], ["H", 0.1667, 0.1667, 0.3189], ["H", 0.3333, 0.5, 0.3189], ["H", 0.5, 0.8333, 0.3189], ["H", 0.5, 0.3333, 0.3189], ["H", 0.6667, 0.6667, 0.3189], ["H", 0.8333, 0.0, 0.3189], ["H", 0.6667, 0.1667, 0.3189], ["H", 0.8333, 0.5, 0.3189], ["H", 0.0, 0.8333, 0.3189], ["H", 0.0, 0.3333, 0.3189], ["Si", 0.9903, 0.4886, 0.9982], ["Si", 0.1618, 0.8379, 0.9981], ["Si", 0.9968, 0.9995, 0.0006], ["Si", 0.1731, 0.3386, 0.9999], ["Si", 0.3324, 0.6663, 0.9989], ["Si", 0.3304, 0.1658, 0.0102], ["Si", 0.5, 0.5042, 0.0006], ["Si", 0.6673, 0.8295, 0.9991], ["Si", 0.4993, 0.0034, 0.9989], ["Si", 0.6693, 0.334, 0.9996], ["Si", 0.8398, 0.6711, 0.9987], ["Si", 0.8284, 0.1648, 0.9986], ["C", 0.1621, 0.6663, 0.0099], ["C", 0.3308, 0.9982, 0.0131], ["C", 0.1646, 0.1682, 0.0135], ["C", 0.3347, 0.5033, 0.0136], ["C", 0.4992, 0.8345, 0.0115], ["C", 0.5001, 0.3343, 0.0125], ["C", 0.6693, 0.6652, 0.0128], ["C", 0.8311, 0.0001, 0.0124], ["C", 0.6654, 0.1677, 0.0128], ["C", 0.8324, 0.5005, 0.0124], ["C", 0.0006, 0.8364, 0.0133], ["C", 0.0005, 0.3297, 0.012], ["Si", 0.1649, 0.6661, 0.05], ["Si", 0.3326, 0.9981, 0.0523], ["Si", 0.1649, 0.1668, 0.0526], ["Si", 0.3335, 0.5016, 0.0515], ["Si", 0.5004, 0.8336, 0.0505], ["Si", 0.5014, 0.3345, 0.0523], ["Si", 0.6675, 0.6668, 0.051], ["Si", 0.8323, 0.9996, 0.0509], ["Si", 0.6673, 0.1667, 0.051], ["Si", 0.8336, 0.5001, 0.0508], ["Si", 0.9994, 0.8329, 0.0513], ["Si", 0.0, 0.3328, 0.0507], ["C", 0.1667, 0.5, 0.0641], ["C", 0.3333, 0.8333, 0.0641], ["C", 0.1667, 1.0, 0.0641], ["C", 0.3333, 0.3333, 0.0641], ["C", 0.5, 0.6667, 0.0641], ["C", 0.5, 0.1667, 0.0641], ["C", 0.6667, 0.5, 0.0641], ["C", 0.8333, 0.8333, 0.0641], ["C", 0.6667, 1.0, 0.0641], ["C", 0.8333, 0.3333, 0.0641], ["C", 0.0, 0.6667, 0.0641], ["C", 0.0, 0.1667, 0.0641], ["Si", 0.1667, 0.5, 0.1027], ["Si", 0.3333, 0.8333, 0.1027], ["Si", 0.1667, 1.0, 0.1027], ["Si", 0.3333, 0.3333, 0.1027], ["Si", 0.5, 0.6667, 0.1027], ["Si", 0.5, 0.1667, 0.1027], ["Si", 0.6667, 0.5, 0.1027], ["Si", 0.8333, 0.8333, 0.1027], ["Si", 0.6667, 1.0, 0.1027], ["Si", 0.8333, 0.3333, 0.1027], ["Si", 0.0, 0.6667, 0.1027], ["Si", 0.0, 0.1667, 0.1027], ["C", 0.1667, 0.6667, 0.1156], ["C", 0.3333, 0.0, 0.1156], ["C", 0.1667, 0.1667, 0.1156], ["C", 0.3333, 0.5, 0.1156], ["C", 0.5, 0.8333, 0.1156], ["C", 0.5, 0.3333, 0.1156], ["C", 0.6667, 0.6667, 0.1156], ["C", 0.8333, 0.0, 0.1156], ["C", 0.6667, 0.1667, 0.1156], ["C", 0.8333, 0.5, 0.1156], ["C", 0.0, 0.8333, 0.1156], ["C", 0.0, 0.3333, 0.1156], ["Si", 0.1667, 0.6667, 0.1541], ["Si", 0.3333, 0.0, 0.1541], ["Si", 0.1667, 0.1667, 0.1541], ["Si", 0.3333, 0.5, 0.1541], ["Si", 0.5, 0.8333, 0.1541], ["Si", 0.5, 0.3333, 0.1541], ["Si", 0.6667, 0.6667, 0.1541], ["Si", 0.8333, 0.0, 0.1541], ["Si", 0.6667, 0.1667, 0.1541], ["Si", 0.8333, 0.5, 0.1541], ["Si", 0.0, 0.8333, 0.1541], ["Si", 0.0, 0.3333, 0.1541], ["C", 1.0, 0.5, 0.1668], ["C", 0.1667, 0.8333, 0.1668], ["C", 0.0, 0.0, 0.1668], ["C", 0.1667, 0.3333, 0.1668], ["C", 0.3333, 0.6667, 0.1668], ["C", 0.3333, 0.1667, 0.1668], ["C", 0.5, 0.5, 0.1668], ["C", 0.6667, 0.8333, 0.1668], ["C", 0.5, 1.0, 0.1668], ["C", 0.6667, 0.3333, 0.1668], ["C", 0.8333, 0.6667, 0.1668], ["C", 0.8333, 0.1667, 0.1668], ["Si", 1.0, 0.5, 0.2054], ["Si", 0.1667, 0.8333, 0.2054], ["Si", 0.0, 0.0, 0.2054], ["Si", 0.1667, 0.3333, 0.2054], ["Si", 0.3333, 0.6667, 0.2054], ["Si", 0.3333, 0.1667, 0.2054], ["Si", 0.5, 0.5, 0.2054], ["Si", 0.6667, 0.8333, 0.2054], ["Si", 0.5, 1.0, 0.2054], ["Si", 0.6667, 0.3333, 0.2054], ["Si", 0.8333, 0.6667, 0.2054], ["Si", 0.8333, 0.1667, 0.2054], ["C", 0.1667, 0.6667, 0.2183], ["C", 0.3333, 0.0, 0.2183], ["C", 0.1667, 0.1667, 0.2183], ["C", 0.3333, 0.5, 0.2183], ["C", 0.5, 0.8333, 0.2183], ["C", 0.5, 0.3333, 0.2183], ["C", 0.6667, 0.6667, 0.2183], ["C", 0.8333, 0.0, 0.2183], ["C", 0.6667, 0.1667, 0.2183], ["C", 0.8333, 0.5, 0.2183], ["C", 0.0, 0.8333, 0.2183], ["C", 0.0, 0.3333, 0.2183], ["H", 0.1667, 0.6667, 0.2401], ["H", 0.3333, 0.0, 0.2401], ["H", 0.1667, 0.1667, 0.2401], ["H", 0.3333, 0.5, 0.2401], ["H", 0.5, 0.8333, 0.2401], ["H", 0.5, 0.3333, 0.2401], ["H", 0.6667, 0.6667, 0.2401], ["H", 0.8333, 0.0, 0.2401], ["H", 0.6667, 0.1667, 0.2401], ["H", 0.8333, 0.5, 0.2401], ["H", 0.0, 0.8333, 0.2401], ["H", 0.0, 0.3333, 0.2401], ["Sr", 0.143, 0.61, 0.6201], ["O", 0.3375, 0.6709, 0.592], ["Sr", 0.2894, 0.2941, 0.7466], ["O", 0.1619, 0.6398, 0.7143], ["O", 0.8316, 0.8823, 0.7601], ["Nb", 0.6164, 0.6394, 0.8396], ["Sr", 0.6836, 0.0732, 0.689], ["O", 0.3269, 0.648, 0.9655], ["O", 0.8205, 0.6422, 0.5925], ["O", 0.6912, 0.1027, 0.8497], ["Sr", 0.6971, 0.7017, 0.6918], ["Sr", 0.4914, 0.9179, 0.8209], ["O", 0.1271, 0.3029, 0.7096], ["O", 0.811, 0.1605, 0.9654], ["Nb", 0.3508, 0.5076, 0.9386], ["Nb", 0.7021, 0.5, 0.6229], ["O", 0.861, 0.5148, 0.6411], ["O", 0.5652, 0.7785, 0.8539], ["O", 0.4875, 0.4618, 0.7151], ["O", 0.1694, 0.1492, 0.6615], ["O", 0.8897, 0.3876, 0.8203], ["Sr", 0.6732, 0.4051, 0.8043], ["Sr", 0.6068, 0.9375, 0.9376], ["Sr", 0.8807, 0.1202, 0.7475], ["O", 0.8926, 0.0057, 0.6967], ["O", 0.5391, 0.0084, 0.5933], ["Nb", 0.3608, 0.0628, 0.7777], ["O", 0.0121, 0.0138, 0.9677], ["Sr", 0.4114, 0.2433, 0.6847], ["O", 0.8869, 0.563, 0.7721], ["Sr", 0.0908, 0.6841, 0.807], ["O", 0.3001, 0.5483, 0.6505], ["Sr", 0.9492, 0.9617, 0.8038], ["Nb", 0.0341, 0.9031, 0.9352], ["O", 0.1867, 0.4628, 0.9176], ["O", 0.749, 0.063, 0.7954], ["O", 0.6605, 0.3329, 0.9662], ["O", 0.0892, 0.2737, 0.7756], ["O", 0.7048, 0.8571, 0.5918], ["Sr", 0.9595, 0.8519, 0.6187], ["Sr", 0.4703, 0.3108, 0.8767], ["O", 0.9616, 0.453, 0.9659], ["O", 0.5457, 0.8211, 0.7129], ["Sr", 0.6916, 0.4231, 0.737], ["O", 0.3255, 0.1719, 0.5934], ["O", 0.414, 0.4814, 0.8502], ["Sr", 0.0159, 0.1964, 0.9353], ["Sr", 0.3509, 0.89, 0.717], ["O", 0.5384, 0.3562, 0.6433], ["Sr", 0.8032, 0.9699, 0.8745], ["O", 0.4414, 0.1108, 0.814], ["O", 0.8091, 0.2833, 0.7205], ["O", 0.1612, 0.9356, 0.7901], ["Sr", 0.5693, 0.7725, 0.761], ["Sr", 0.4488, 0.1039, 0.623], ["Sr", 0.0598, 0.4836, 0.7529], ["Sr", 0.9886, 0.7972, 0.7437], ["O", 0.6629, 0.3397, 0.5943], ["Sr", 0.3312, 0.5677, 0.6966], ["O", 0.6705, 0.8148, 0.9668], ["O", 0.8679, 0.6902, 0.9659], ["O", 0.4428, 0.9502, 0.7686], ["O", 0.4774, 0.6809, 0.9194], ["O", 0.8688, 0.8993, 0.9186], ["O", 0.9799, 0.1607, 0.8381], ["Sr", 0.9431, 0.493, 0.6868], ["Sr", 0.3073, 0.3467, 0.6226], ["O", 0.1559, 0.8269, 0.5961], ["O", 0.8465, 0.6245, 0.7095], ["O", 0.9673, 0.453, 0.5909], ["O", 0.2722, 0.0542, 0.7397], ["Sr", 0.8984, 0.2051, 0.6067], ["O", 0.1609, 0.6524, 0.8515], ["O", 0.2013, 0.3432, 0.9669], ["O", 0.6757, 0.5003, 0.8521], ["O", 0.1627, 0.8624, 0.9647], ["O", 0.4635, 0.0562, 0.6775], ["O", 0.5825, 0.2321, 0.9155], ["O", 0.9213, 0.2231, 0.6586], ["Sr", 0.1153, 0.6376, 0.9387], ["O", 0.5152, 0.5106, 0.5944], ["O", 0.9959, 0.0402, 0.5921], ["O", 0.7113, 0.666, 0.6421], ["Nb", 0.7615, 0.3001, 0.933], ["O", 0.1449, 0.3394, 0.5914], ["Sr", 0.2082, 0.4284, 0.8152], ["Sr", 0.4049, 0.1967, 0.9484], ["Nb", 0.0337, 0.1744, 0.6807], ["O", 0.8226, 0.7917, 0.8439], ["O", 0.4197, 0.4019, 0.9181], ["Sr", 0.9351, 0.6113, 0.8716], ["O", 0.4805, 0.2729, 0.7701], ["O", 0.4935, 0.4963, 0.9673], ["O", 0.8607, 0.4703, 0.9141], ["O", 0.2546, 0.624, 0.7869], ["O", 0.4839, 0.0146, 0.9664], ["O", 0.802, 0.1717, 0.913], ["O", 0.1768, 0.076, 0.9216], ["Nb", 0.8346, 0.1926, 0.8245], ["Sr", 0.5235, 0.7169, 0.6215], ["O", 0.5954, 0.62, 0.8025], ["Sr", 0.3295, 0.616, 0.8769], ["Sr", 0.6895, 0.6372, 0.9346], ["O", 0.0409, 0.7725, 0.9109]]}, "definitions": "The barrier for holes is the channel's valence edge less the insulator's, and that for electrons is the insulator's conduction edge less the channel's. By our own rule, the glass's valence edge passes over one filled level for every 20 anions, which in oxides usually puts it 0.2 to 0.7 eV under the highest, and with nitrogen can put it further. Its conduction edge passes over up to as many empty levels that are spread over fewer than ten atoms.", "run_times": ["r²SCAN and HSE06 on the channel's crystal (8 atoms): 8 s on 16 vCPUs (Intel Xeon).", "melt, quench and vibrations of the glass with PET-MAD, 6 runs (92 atoms): 644 to 1,434 s each on 4 vCPUs (AMD EPYC, Intel Xeon).", "r²SCAN relaxation of the glass in the DFT code, 6 runs (92 atoms): 172 to 766 s each on 16 vCPUs (AMD EPYC, Intel Xeon).", "levels of the glass in the DFT code, once with HSE06 and twice with dielectric-dependent PBE0, 6 runs (92 atoms): 350 to 508 s each on 16 vCPUs (AMD EPYC, Intel Xeon).", "melt and quench of the insulator on the channel with PET-MAD, 10 runs (272 atoms): 1,213 to 1,842 s each on 16 vCPUs (AMD EPYC).", "r²SCAN relaxation of the stack in the DFT code, 10 runs (368 atoms): 256 to 598 s each on 16 vCPUs (AMD EPYC, Intel Xeon)."]}